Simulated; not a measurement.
{"formula": "CaMgCdCl6", "space_group": "P-31c", "property": "orbital make-up of the electronic states", "method": {"name": "r²SCAN+rVV10, with Löwdin's projections of the states", "program": "our DFT code", "known_error": "In our tests on 61 crystals, our DFT code and VASP agreed within 0.05 eV on a centre and 1 point on a share nine times in ten, but another choice of orbitals often changes a share by 10 to 60% of itself, and typically moves a centre by 0.1 eV, or by 0.3 for an early metal's d and 0.7 for a metal's p."}, "notes": ["Our DFT code projects the states on free atoms' orbitals, made orthogonal by Löwdin's method, and our own script averages over energy, so counts and shares are approximate.", "A shell's centre is the mean energy of the middle 80% of its filled states, over all its element's atoms, and its marks are the means around their 10% and 90% points. Its count includes its share of the bonds, so a formally empty shell has one too.", "In our tests against measurement (in arXiv:1505.05245 and arXiv:2007.11150), r²SCAN put the d states of Zn and Cd 1.6 to 3.2 eV too high.", "Energies are from the valence-band top, and states are counted down to −17 eV. A shell may have gaps between its marks, so its centre is a mean and needn't be a level. Weight in a distant band can pull a mark far out, and the centre too.", "The shares of the highest filled and the lowest empty state are means over any states that are degenerate with them. Those within 0.3 eV can differ, since a flatter band nearby can outweigh that state.", "The empty d shell of Ca is projected on for the shares, and not for the counts.", "The d shell of Ca is wide enough to take in part of the neighbours' states, so its weight in the filled states can be too high.", "The remaining notes are on the crystal's structure and ground state.", "The gap of a halide in r²SCAN+rVV10 is typically 25 to 35% too narrow, by our tests."], "caution": "Some of these results are doubtful; see the notes after them.", "values": {"filled_shells": {"Cd 4d": {"electrons_per_atom": 10.0, "centre_eV": -6.33, "lower_mark_eV": -6.4, "upper_mark_eV": -5.7}, "Cl 3p": {"electrons_per_atom": 5.7, "centre_eV": -1.32, "lower_mark_eV": -2.9, "upper_mark_eV": -0.2}}, "shares_within_0.3_eV_of_the_valence_band_top_percent": {"Cl 3p": 97, "Cd 4d": 2, "Ca 3d": 1, "the rest": 1}, "shares_within_0.3_eV_of_the_conduction_band_bottom_percent": {"Cl 3p": 15, "Ca 3d": 5, "the rest": 80}, "shares_of_the_highest_filled_state_percent": {"Cl 3p": 100}, "shares_of_the_lowest_empty_state_percent": {"Cl 3p": 11, "Ca 3d": 1, "the rest": 88}}, "structure": {"cell": {"a": 6.501, "c": 11.916}, "sites": [["Ca", "2b", 0, 0, 0], ["Mg", "2c", "1/3", "2/3", 0.25], ["Cd", "2d", "2/3", "1/3", 0.25], ["Cl", "12i", 0.0143, 0.3564, 0.1293]], "relaxed_in": "r²SCAN+rVV10", "starting_structure": "a calculated one from the Alexandria database"}, "ground_state": {"method": "r²SCAN+rVV10", "program": "our DFT code", "energy_above_hull_meV_per_atom": 12, "magnetic_order": "none"}, "notes_on_the_results": {"notes": ["The rest of the states lies in shells that aren't named, such as most elements' outer s, or in no orbital, as between the atoms. At the conduction-band bottom it is so large that the named shells are a poor description. Most metals' empty p shells aren't projected on, so their neighbours' counts and shares take in part of that weight."]}, "run_times": {"this_property": ["Our DFT code, r²SCAN+rVV10 single point with density of states, 2 runs (18 atoms, 75 k-points, 500-point k-mesh for the density of states): 25 to 29 s each on 16 vCPUs (Intel Xeon).", "Of these, the runs added for the analysis of the shells (methods run: r²SCAN+rVV10) used 7.7 vCPU-minutes.", "Of these, the runs added for the analysis of the band edges (methods run: r²SCAN+rVV10) used 6.7 vCPU-minutes.", "A calculation may also rest on runs that weren't added for it."]}}